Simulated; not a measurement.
{"formula": "AgPbF4", "space_group": "I4/mcm", "property": "magnetic ordering temperature, exchange couplings and magnons", "method": {"name": "r²SCAN fit to collinear orders' energies, with a classical Monte Carlo", "program": "The DFT code and UppASD 6.0.2", "known_error": "Our tests had too few crystals with such spins to give its error."}, "notes": ["These values belong to the calculated collinear order, which may well not be the real one, and another order would have others.", "The couplings are from the energies of collinear orders, with the relaxed crystal held. 14 runs were made, in cells of up to 24 atoms. The k-meshes have 60 to 125 points.", "The model leaves out anisotropy, which can hold a collinear order against a small gain.", "The Curie–Weiss temperature is much rougher than an ordering temperature, and can have the wrong sign where couplings compete.", "A coupling's neighbours are the number of such pairs that an atom of its first site has, on average.", "With the same couplings, quantum spins S would have mean-field and Curie–Weiss temperatures (S + 1)/S times as large as these classical ones.", "The values leave out spin–orbit coupling.", "The remaining notes are on the crystal's structure and ground state.", "r²SCAN can choose the wrong magnetic order, or give one to a crystal that really has none."], "caution": "Some of these results are doubtful; see the notes after them.", "structure": {"cell": {"a": 5.794, "c": 11.323}, "sites": [["Ag", "4d", 0, 0.5, 0], ["Pb", "4a", 0, 0, 0.25], ["F", "16l", 0.1869, 0.6869, 0.1271]], "relaxed_in": "r²SCAN", "starting_structure": "a calculated one, made by putting other elements into a structure from the Materials Project or the Crystallography Open Database and relaxing it with the learned potential PET-OMat"}, "values": {"neel_temperature_K": null, "mean_field_temperature_K": null, "curie_weiss_temperature_K": -21, "model_keeps_the_order": false, "magnon_bandwidth_meV": null, "mean_spins_with_what_they_induce_μB": {"Ag": 1.0}, "chief_couplings": [{"pair": "Ag–Ag", "distance_Å": 4.1, "neighbours": 4, "spins": "half opposed", "J_meV": 0.32}, {"pair": "Ag–Ag", "distance_Å": 5.66, "neighbours": 2, "spins": "parallel", "J_meV": 0.2}, {"pair": "Ag–Ag", "distance_Å": 5.79, "neighbours": 4, "spins": "opposed", "J_meV": -0.61}, {"pair": "Ag–Ag", "distance_Å": 6.99, "neighbours": 4, "spins": "half opposed", "J_meV": -0.95}, {"pair": "Ag–Ag", "distance_Å": 6.99, "neighbours": 4, "spins": "half opposed", "J_meV": 0.08}, {"pair": "Ag–Ag", "distance_Å": 8.1, "neighbours": 8, "spins": "opposed", "J_meV": -0.12}, {"pair": "Ag–Ag", "distance_Å": 8.19, "neighbours": 2, "spins": "parallel", "J_meV": -0.11}]}, "ground_state": {"method": "r²SCAN", "program": "dft", "energy_above_hull_meV_per_atom": 0, "magnetic_order": "antiferromagnetic"}, "notes_on_the_results": {"notes": ["They are fitted to E = −Σ J e·e over pairs of unit vectors, so a positive J favours parallel spins. There are 7 couplings, out to 8.2 Å, which take in those of longer bonds. The fit has no separate term for one bond within that reach, at 8.19 Å, so its coupling is either missing or taken in by others. The fit misses the energies by 0.01 meV per spin, where those energies span 5.2 meV per spin. Divalent silver is like divalent copper, for which KCuF₃ came out over four times too warm, and it has hardly been tested here.", "All of one atom's couplings add up to: Ag +3.58 meV. In such a sum each counts as positive where it favours this order. In the model, parallel spins lie 4.5 meV per spin above this order, with the structure held.", "Cooled in UppASD, the model ends in a spiral or canted state, 1.5 meV per spin below this order. That gain is 45.3% of the cooled state's energy. In that state the Ag–Ag pairs at 6.99 Å that are opposed in this order have a mean cosine of 0.00, and the Ag–Ag pairs at 6.99 Å that are parallel in this order have a mean cosine of 0.00.", "In a classical Monte Carlo (UppASD) the cooled state orders at 19 K, against 25 K in mean field. Since that state isn't the collinear order that was calculated, neither of its temperatures is given as a value.", "The remaining notes are on the crystal's structure and ground state.", "Without a U, the gap in r²SCAN of a compound with moments on an open d shell can be several times too narrow."]}, "run_times": {"this_property": ["r²SCAN single point, 12 runs (24 atoms, spin-polarised): from 7 s (75 k-points) to 27 s (64 k-points) on 16 vCPUs (Intel Xeon), summing to 3.0 min.", "r²SCAN single point, 2 runs (12 atoms, 5×5×5 k-mesh, spin-polarised): 10 to 12 s each on 4 vCPUs (Intel Xeon).", "UppASD, classical Heisenberg Monte Carlo temperature scan with the model's ground state (4 spins and 56 couplings per cell, supercells of some thousands of spins): 26 s on 16 vCPUs (Intel Xeon).", "Together these used 56 vCPU-minutes."]}}